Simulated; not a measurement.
{"formula": "Ba3Au3Sn8", "space_group": "C2/m", "property": "relaxed structure and formation energy", "method": {"name": "r²SCAN", "program": "dft", "known_error": "On alloys and other crystals with few anions or none in our tests, it missed measured formation enthalpies by 0.05 eV per atom and volumes by 1.5% on average. Its competing phases and elements may have used any of our builds. Put on one zero, their energies agreed within 0.13 meV per atom in nine of ten, but about one magnetic run in fifty ended in another state."}, "notes": ["A learned potential took the relaxation's first steps, and DFT finished it. No distortion of lower symmetry was looked for, except any that an order of spins or orbitals brings, so the crystal may be unstable against one.", "The values with spin–orbit coupling rest on a further run, with no atom moved. All the others leave it out.", "The hull is built from a list of measured and predicted phases of these elements, in the same method. Most of those were relaxed by a learned potential and then loosely by DFT, which in a few left the potential's cell as it was.", "In our tests the cohesive energies of 22 transition metals missed by 0.4 eV per atom on average, and a compound carries its elements' errors in proportion.", "The states at the Fermi level are averaged over about 0.1 eV.", "A label such as Ba1 counts that element's sites, in the structure's order.", "The formation energy is relative to bcc Ba, fcc Au and grey Sn.", "Our list of phases has no other structure of this formula, so none was compared.", "r²SCAN puts grey tin, the reference for Sn, about 0.1 eV per atom too far below white tin, the metal (against the real difference in Mehl et al., arXiv:2010.07168). So a metal's formation energy can be about 0.1 eV too high for each Sn atom, as our fit to measured intermetallics also finds, with a wide scatter. That changes its energy above the hull only where elemental Sn is a competing phase."], "values": {"formation_energy_eV_per_atom": -0.496, "energy_above_hull_meV_per_atom": 96, "cohesive_energy_eV_per_atom": 3.53, "band_gap_eV": 0.0, "states_at_fermi_level_per_eV_per_atom": 0.3, "unenhanced_sommerfeld_coefficient_mJ_per_K2_per_mol_of_atoms": 0.71, "density_g_per_cm3": 7.76, "volume_Å3_per_atom": 29.84, "magnetic_order": "none", "formation_energy_with_spin_orbit_eV_per_atom": -0.499, "band_gap_with_spin_orbit_eV": 0.0, "states_at_fermi_level_with_spin_orbit_per_eV_per_atom": 0.31, "dimensions_of_bonding": 3, "is_polar": false, "nearest_neighbours_Å": {"Au–Sn": 2.71, "Sn–Sn": 2.92, "Ba–Sn": 3.5}, "neighbours": {"Ba1": "12 Sn at 3.52 to 4.20 Å and 4 Au at 3.72 Å", "Ba2": "9 Sn at 3.50 to 3.86 Å and 2 Au at 3.54 Å [1 more Sn at 4.26 Å]", "Au1": "6 Sn (2 at 2.71 and 4 at 3.07 Å, the nearest two 180° apart) [octahedron, uneven bonds, angles 76 to 104°]", "Au2": "5 Sn (4 at 2.75 to 2.81 and 1 at 3.49 Å) and 4 Ba (2 at 3.54 and 2 at 3.72 Å)", "Sn1": "1 Au at 2.71 Å, 4 Sn (2 at 2.92 and 2 at 3.57 Å) and 3 Ba (2 at 3.50 and 1 at 3.60 Å) [1 more Ba at 4.20 Å]", "Sn2": "3 Au (2 at 2.78 and 1 at 2.81 Å), 4 Sn (2 at 3.49 and 2 at 3.52 Å) and 4 Ba (2 at 3.66, 1 at 3.72 and 1 at 3.86 Å)", "Sn3": "1 Au at 2.75 Å, 3 Sn (2 at 2.92 and 1 at 2.94 Å) and 4 Ba (2 at 3.52 and 2 at 3.72 Å) [1 more Ba at 4.26 Å]", "Sn4": "5 Sn (1 at 2.94, 2 at 3.49 and 2 at 3.57 Å), 3 Au (2 at 3.07 and 1 at 3.49 Å) and 3 Ba (1 at 3.51 and 2 at 4.16 Å) [1 more Sn at 4.05 Å]"}, "lowest_mixture_of_other_formulas": [{"formula": "BaAuSn3", "space_group": "I4mm", "share_of_atoms": 0.714, "formation_energy_eV_per_atom": -0.558, "structure_is_from": "the Materials Project"}, {"formula": "BaAuSn2", "space_group": "Cmcm", "share_of_atoms": 0.286, "formation_energy_eV_per_atom": -0.675, "structure_is_by_analogy": true}], "energy_above_that_mixture_meV_per_atom": 96}, "structure": {"cell": {"a": 18.568, "b": 4.622, "c": 10.679, "beta": 114.27}, "sites": [["Ba", "2a", 0, 0, 0], ["Ba", "4i", 0.2789, 0, 0.3088], ["Au", "2c", 0, 0, 0.5], ["Au", "4i", 0.3329, 0, 0.9482], ["Sn", "4i", 0.1242, 0, 0.4291], ["Sn", "4i", 0.1744, 0, 0.9128], ["Sn", "4i", 0.388, 0, 0.7458], ["Sn", "4i", 0.4644, 0, 0.2937]], "relaxed_in": "r²SCAN", "before_relaxation": {"source": "a calculated one from the Alexandria database", "space_group": "C2/m", "cell": {"a": 18.632, "b": 4.764, "c": 10.577, "beta": 116.25}, "sites": [["Ba", "2a", 0, 0, 0], ["Ba", "4i", 0.2805, 0, 0.3076], ["Au", "2c", 0, 0, 0.5], ["Au", "4i", 0.3402, 0, 0.9683], ["Sn", "4i", 0.1241, 0, 0.4268], ["Sn", "4i", 0.1731, 0, 0.9025], ["Sn", "4i", 0.3805, 0, 0.7433], ["Sn", "4i", 0.4682, 0, 0.293]]}}, "notes_on_the_results": {"notes": ["No moments survive from a start with parallel spins."]}, "run_times": {"relaxation_and_ground_state": ["The learned potential PET-MAD, first guess at the structure, which DFT may not use (14 atoms): 15 s on 4 vCPUs (AMD EPYC).", "r²SCAN single point (14 atoms, 24 k-points, spin-polarised): 20 s on 4 vCPUs (Intel Xeon).", "r²SCAN single point, 3 runs (14 atoms): from 4 s (96 k-points, light settings) to 16 s (225 k-points) on 16 vCPUs, summing to 26 s.", "r²SCAN relaxation (14 atoms, 108 k-points, 8 steps): 29 s on 16 vCPUs (Intel Xeon).", "r²SCAN single point with band energies (14 atoms, 108 k-points, bands at 178 k-points): 28 s on 16 vCPUs (Intel Xeon).", "r²SCAN single point with density of states (14 atoms, 60 k-points, 480-point k-mesh for the density of states): 27 s on 16 vCPUs (Intel Xeon).", "r²SCAN+SOC single point with density of states (14 atoms, 60 k-points, 480-point k-mesh for the density of states): 4.2 min on 16 vCPUs (Intel Xeon).", "Together these used 98 vCPU-minutes."]}}